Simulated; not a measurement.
{"formula": "SrCaPt2Ga4", "space_group": "Amm2", "property": "relaxed structure and formation energy", "method": {"name": "r²SCAN", "program": "dft", "known_error": "On alloys and other crystals with few anions or none in our tests, it missed measured formation enthalpies by 0.05 eV per atom and volumes by 1.5% on average. Its competing phases and elements may have used any of our builds. Put on one zero, their energies agreed within 0.13 meV per atom in nine of ten, but about one magnetic run in fifty ended in another state."}, "notes": ["A learned potential took the relaxation's first steps, and DFT finished it. No distortion of lower symmetry was looked for, except any that an order of spins or orbitals brings, so the crystal may be unstable against one.", "The values with spin–orbit coupling rest on a further run, with no atom moved. All the others leave it out.", "The hull is built from a list of measured and predicted phases of these elements, in the same method. Most of those were relaxed by a learned potential and then loosely by DFT, which in a few left the potential's cell as it was.", "In our tests the cohesive energies of 22 transition metals missed by 0.4 eV per atom on average, and a compound carries its elements' errors in proportion.", "The states at the Fermi level are averaged over about 0.1 eV.", "A label such as Pt1 counts that element's sites, in the structure's order.", "The formation energy is relative to fcc Sr (ferromagnetic in r²SCAN, unlike the real metal; the moments lower that metal by about 8 meV per Sr atom), fcc Ca, fcc Pt and α-Ga.", "Our list of phases has no other structure of this formula, so none was compared."], "values": {"formation_energy_eV_per_atom": -0.818, "energy_above_hull_meV_per_atom": 29, "cohesive_energy_eV_per_atom": 4.14, "band_gap_eV": 0.0, "states_at_fermi_level_per_eV_per_atom": 0.4, "unenhanced_sommerfeld_coefficient_mJ_per_K2_per_mol_of_atoms": 0.94, "density_g_per_cm3": 8.06, "volume_Å3_per_atom": 20.52, "magnetic_order": "none", "formation_energy_with_spin_orbit_eV_per_atom": -0.808, "band_gap_with_spin_orbit_eV": 0.0, "states_at_fermi_level_with_spin_orbit_per_eV_per_atom": 0.4, "dimensions_of_bonding": 3, "is_polar": true, "nearest_neighbours_Å": {"Pt–Ga": 2.57, "Ca–Pt": 2.99, "Sr–Pt": 2.99}, "neighbours": {"Sr": "3 Pt (1 at 2.99 and 2 at 3.20 Å), 10 Ga (4 at 3.26, 2 at 3.36 and 4 at 3.47 Å) and 2 Ca at 3.84 Å", "Ca": "3 Pt (1 at 2.99 and 2 at 3.20 Å), 10 Ga (4 at 3.21, 2 at 3.30 and 4 at 3.47 Å) and 2 Sr at 3.84 Å", "Pt1": "6 Ga (2 at 2.59 and 4 at 2.62 Å) and 3 Sr (1 at 2.99 and 2 at 3.20 Å)", "Pt2": "6 Ga (2 at 2.57 and 4 at 2.58 Å) and 3 Ca (1 at 2.99 and 2 at 3.20 Å)", "Ga1": "3 Pt (1 at 2.57 and 2 at 2.62 Å), 3 Ga (1 at 2.85 and 2 at 2.98 Å), 2 Ca at 3.21 Å and 3 Sr (1 at 3.36 and 2 at 3.47 Å)", "Ga2": "3 Pt (2 at 2.58 and 1 at 2.59 Å), 3 Ga (1 at 2.75 and 2 at 2.98 Å), 2 Sr at 3.26 Å and 3 Ca (1 at 3.30 and 2 at 3.47 Å)"}, "lowest_mixture_of_other_formulas": [{"formula": "SrPtGa3", "space_group": "Cmcm", "share_of_atoms": 0.625, "formation_energy_eV_per_atom": -0.761, "structure_is_by_analogy": true}, {"formula": "CaPtGa", "space_group": "Pnma", "share_of_atoms": 0.375, "formation_energy_eV_per_atom": -0.989, "structure_is_from": "the Materials Project"}], "energy_above_that_mixture_meV_per_atom": 29}, "structure": {"cell": {"a": 7.225, "b": 4.207, "c": 10.801}, "sites": [["Sr", "2a", 0, 0, 0], ["Ca", "2b", 0.5, 0, 0.1205], ["Pt", "2a", 0, 0, 0.2772], ["Pt", "2b", 0.5, 0, 0.8439], ["Ga", "4c", 0.1975, 0, 0.7185], ["Ga", "4c", 0.3098, 0, 0.3984]], "relaxed_in": "r²SCAN", "before_relaxation": {"source": "a calculated one from the Open Quantum Materials Database", "space_group": "Amm2", "cell": {"a": 7.188, "b": 4.309, "c": 10.706}, "sites": [["Sr", "2a", 0, 0, 0], ["Ca", "2b", 0.5, 0, 0.1333], ["Pt", "2a", 0, 0, 0.2791], ["Pt", "2b", 0.5, 0, 0.8532], ["Ga", "4c", 0.1982, 0, 0.7171], ["Ga", "4c", 0.3091, 0, 0.4115]]}}, "notes_on_the_results": {"notes": ["No moments survive from a start with parallel spins."]}, "run_times": {"relaxation_and_ground_state": ["The learned potential PET-MAD, first guess at the structure, which DFT may not use (8 atoms): 18 s on 4 vCPUs (AMD EPYC).", "r²SCAN single point, 4 runs (8 atoms): from 16 s (72 k-points, spin-polarised) to 25 s (240 k-points, spin-polarised, light settings) on 4 vCPUs (AMD EPYC), summing to 83 s.", "r²SCAN relaxation (8 atoms, 240 k-points, 6 steps): 14 s on 16 vCPUs (AMD EPYC).", "r²SCAN single point with band energies (8 atoms, 300 k-points, bands at 244 k-points): 20 s on 16 vCPUs (AMD EPYC).", "r²SCAN single point with density of states (8 atoms, 108 k-points, 864-point k-mesh for the density of states): 35 s on 4 vCPUs (AMD EPYC).", "r²SCAN+SOC single point with density of states (8 atoms, 108 k-points, 864-point k-mesh for the density of states): 31 s on 16 vCPUs (AMD EPYC).", "Together these used 26 vCPU-minutes."]}}